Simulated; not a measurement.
{"formula": "Ti3In", "space_group": "P6_3/mmc", "property": "surface energy and work function", "of": {"face": "(0 0 0 1)", "termination": "Ti3In, with Ti3In at 2.39 Å beneath it as cut"}, "method": {"name": "r²SCAN on a slab", "program": "dft", "known_error": "In our r²SCAN tests, work functions were 0.2 eV too low on average and up to 0.7 (37 faces of 16 crystals), and five elements' mean surface energies within 21% of measurement; compounds' are untested."}, "notes": ["The surface stress is rough: in our test on one face of a metal, it went from 0.8 to 1.9 N/m with the mesh and the thickness.", "The cut breaks 19.9 Ti–In (2.94 Å) and 19.9 Ti–Ti (2.92 Å) bonds per nm², for the two new faces together.", "The slab is bare and stoichiometric. A learned potential (PET-OMat) chose its cut and starting positions, from which r²SCAN relaxed it. A reconstruction may have been missed, and no other thickness was tried.", "The remaining notes are on the crystal's structure and ground state.", "A real form can lie above another if it is made at high pressure or temperature. DFT can also misrank two forms, as r²SCAN puts rutile above anatase, and hcp Co above bcc."], "caution": "The crystal's structure or ground state is in some doubt; see the notes after the results.", "values": {"surface_energy_J_per_m2": 1.86, "work_function_eV": 4.28, "tensile_surface_stress_averaged_over_directions_N_per_m": 1.4, "outer_atoms_move_out_from_slab_middle_A": {"Ti": -0.11, "In": 0.16}}, "structure": {"cell": {"a": 5.9, "c": 4.771}, "sites": [["Ti", "6h", 0.8345, 0.669, 0.25], ["In", "2c", "1/3", "2/3", 0.25]], "relaxed_in": "r²SCAN", "starting_structure": "a calculated one from the Materials Project", "slab": {"atoms": 24, "thickness_A": 14.3, "surface_cell": {"a": 5.9, "b": 5.9, "gamma": 120.0}}}, "ground_state": {"method": "r²SCAN", "program": "dft", "energy_above_hull_meV_per_atom": 20, "magnetic_order": "none"}, "notes_on_the_results": {"notes": ["The remaining notes are on the crystal's structure and ground state.", "The crystal lies 20 meV per atom above another structure of this formula, one from the Materials Project in space group I4/mmm."]}, "run_times": {"this_property": ["The learned potential PET-OMat, screening and relaxations of candidate slabs, 3 runs (at most 112 atoms): from 35 s (1 face) to 2.2 min (12 faces) on 16 vCPUs, summing to 3.5 min.", "r²SCAN relaxation in a fixed cell, 4 runs (24 atoms, cell with vacuum): from 29 s (49 k-points, 5 steps) to 81 s (56 k-points, 6 steps) on 16 vCPUs (AMD EPYC), summing to 4.1 min.", "r²SCAN single point, 4 runs (24 atoms, cell with vacuum): from 10 s to 26 s (both of those: 100 k-points) on 16 vCPUs (AMD EPYC), summing to 82 s.", "r²SCAN single point, 3 runs (8 atoms): from 30 s (1,400 k-points) to 2.3 min (1,900 k-points) on 4 vCPUs (AMD EPYC), summing to 4.9 min.", "Together these used 2.7 vCPU-hours.", "These runs were for 4 cuts of its faces together."]}}